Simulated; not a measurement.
{"material": "amorphous SiO₂/largely crystalline HfO₂ with an oxide layer of 75% Li and 25% Sr", "family": "dipole layers between amorphous silica and largely crystalline hafnia", "design": {"dopant": "Sr", "codopant": "Li", "share": 75}, "added_cations_1e14_per_cm2": {"Li": 5.44, "Sr": 1.81}, "method": "Learned potentials made this structure. NEP89 quenched the two films, and PET-MAD relaxed them, and then, with every mass set to 25 u, melted the middle of the stack at 5000 K, held it at 3200 K for 4.5 ps, cooled it to 1400 K in 9 ps and then to 100 K, and relaxed it. r²SCAN at 500 eV (PAW, Γ point, dipole correction) then relaxed it for up to 12 steps, towards 0.12 eV/Å. Atoms tagged 0 stayed where the potentials put them, and those tagged 2 moved as one body. The undoped stacks' and crystalline oxides' values were calculated beforehand in the DFT code, with the same PAW files. A threshold shift is the vacuum step of a blank, which is the same stack with a layer of HfO₂, less this stack's.", "check_against_measurements": "This method missed its check: for six elements, differences between mean shifts were 0.32 V off, where 0.25 was allowed and predicting no change gives 0.44. That supports a large change's direction, and not its size. The other quantities are unchecked. No measured shift was compared for Li. Measured with Sr alone, in other stacks: the most negative of five caps of unknown dose (Kirsch et al., Applied Physics Letters, 2008), whose shifts were 0.25 to 0.6 V in size (Sivasubramani et al., VLSI Symposium 2007).", "limits": "There is no silicon channel, gate metal or fixed charge, and the layer was put at the interface by hand. The potentials have no explicit long-range electrostatics. PET-MAD's energies favour large dipoles more than r²SCAN's do, so it probably exaggerates differences between layers. The slab's free faces can set its gap. The melt's height is fixed by an assumed volume for each oxide, which the added thickness mostly repeats.", "note": "This is one small glass. Its step scatters from glass to glass by 0.6 to 1.2 V, depending on the layer, so only the mean of many is a prediction. A state's shares are as the DFT code divides it among the atoms, and another division would give other shares.", "zero_of_the_shifts": "The blank only adds HfO₂ to HfO₂, which should shift nothing, yet its vacuum step lies 0.26 ± 0.05 V from that of the stack with no layer, for an unknown cause. So the zero of these shifts is unsure by about that much, and those from the blank were mostly more negative than the measured ones.", "threshold_shift_of_all_cells_V": {"mean": -1.035, "standard_error": 0.076, "cells": 128, "mean_from_the_stack_with_no_layer": -0.77}, "r2SCAN": {"vacuum_step_hafnia_less_silica_eV": -2.0, "slab_gap_eV": 3.849, "highest_filled_state_shares": {"O": 0.95, "Si": 0.04, "Hf": 0.01, "Li": 0.0, "Sr": 0.0}, "lowest_empty_state_shares": {"O": 0.4, "Si": 0.0, "Hf": 0.6, "Li": 0.0, "Sr": 0.0}, "threshold_shift_V": 1.002, "largest_force_left_eV_per_angstrom": 0.05, "dopants": {"Li": {"effective_coordination_number": 2.99, "oxygen_bond_angstrom": 1.926, "share_of_its_oxygens_on_Si": 0.5, "share_of_its_oxygens_on_Hf": 0.72}, "Sr": {"effective_coordination_number": 4.79, "oxygen_bond_angstrom": 2.57, "share_of_its_oxygens_on_Si": 0.73, "share_of_its_oxygens_on_Hf": 0.82}}, "Si_O_Si_bridges": 39, "oxygens_on_one_Si": 18, "O_O_bonds": 0}, "structure_from_the_learned_potentials": {"cell_angstrom": [10.5, 10.5, 28.0], "elements": "O O Si Si Si Si O Si O O O Si O O O O O O O O Si Si Si Si O O O O O O O Si O O O O O O Si O Si O O O Si Si Si Si O O Si Si Si O O O Si O O O O O O Si Si Si O O O O O O Hf O O O Hf O Hf O O Hf Hf O Hf O O O O Hf O Hf Hf O O O O O O O O O O O O O O O O Hf O O Hf Hf O Hf O O O O Hf Hf Hf O Hf Hf Hf Hf O O O O O O Hf O O O O Hf Hf O O Hf Li O Li Li Li Sr Li O Li Sr O O O", "tags": "0100001111100111010100100100001000100110110110111110111110110001001100001121112222212221222111221122212121111112122221121212122112112221121121211111111111111", "positions_angstrom": [[1.488, 1.186, 7.04], [3.367, 1.28, 10.119], [5.208, 3.607, 6.384], [2.001, 6.512, 8.605], [0.108, 1.765, 7.734], [2.524, 10.424, 6.814], [0.475, 4.274, 11.654], [7.965, 3.993, 16.085], [2.926, 5.312, 11.921], [0.821, 0.986, 11.502], [4.357, 3.114, 14.395], [10.142, 4.735, 8.034], [2.964, 9.984, 8.333], [7.36, 8.303, 10.878], [4.501, 9.393, 10.123], [8.677, 2.175, 11.18], [0.076, 7.246, 5.24], [7.766, 5.655, 16.23], [6.92, 10.474, 6.252], [6.033, 10.024, 13.468], [5.449, 0.636, 6.586], [6.545, 5.991, 6.525], [3.695, 6.366, 10.992], [3.738, 6.014, 6.249], [5.057, 3.62, 8.0], [6.642, 3.735, 10.009], [7.717, 6.801, 5.77], [5.443, 2.107, 5.907], [2.614, 6.814, 5.416], [1.752, 9.341, 5.882], [2.485, 7.022, 10.057], [5.653, 4.68, 9.063], [9.348, 0.839, 7.225], [1.266, 7.563, 7.608], [6.701, 0.154, 10.65], [9.539, 5.99, 7.214], [3.376, 6.123, 7.834], [3.104, 0.078, 12.445], [9.709, 5.111, 11.016], [9.103, 8.836, 6.355], [2.47, 1.234, 11.513], [0.03, 1.778, 9.319], [10.342, 3.314, 7.254], [9.414, 3.682, 15.426], [7.479, 3.322, 11.346], [9.23, 7.217, 6.169], [1.913, 4.18, 12.431], [5.794, 3.719, 13.934], [4.72, 5.487, 10.093], [9.358, 4.616, 9.474], [9.921, 1.205, 10.705], [4.172, 0.146, 9.211], [10.168, 9.48, 14.162], [8.325, 4.649, 11.829], [9.776, 6.649, 11.385], [8.665, 9.599, 13.479], [7.25, 9.204, 14.184], [7.96, 9.428, 8.449], [9.331, 10.17, 10.548], [9.898, 8.655, 15.576], [6.523, 4.466, 5.958], [3.907, 4.44, 5.821], [3.986, 0.092, 6.066], [7.82, 9.676, 10.061], [1.427, 7.761, 5.992], [8.323, 10.082, 7.023], [6.409, 3.056, 12.563], [4.4, 7.495, 11.896], [5.176, 6.732, 6.058], [1.083, 5.178, 8.645], [6.45, 5.825, 8.176], [5.37, 0.556, 8.206], [7.723, 1.642, 18.494], [2.079, 2.823, 18.896], [7.67, 4.194, 20.937], [4.203, 5.798, 16.406], [5.648, 9.139, 11.648], [9.591, 5.42, 19.009], [7.671, 7.975, 22.316], [0.675, 6.728, 20.735], [4.17, 4.2, 20.947], [5.921, 5.31, 21.221], [4.169, 7.978, 22.322], [7.278, 9.438, 15.811], [5.921, 0.066, 21.229], [0.671, 4.199, 20.947], [9.42, 1.429, 22.709], [8.577, 1.176, 16.652], [2.42, 1.434, 22.716], [4.17, 2.73, 22.34], [5.921, 1.431, 22.707], [0.874, 4.427, 18.406], [7.763, 6.263, 18.337], [0.441, 0.115, 17.071], [2.421, 9.126, 22.753], [2.42, 3.878, 22.76], [2.47, 0.258, 19.122], [7.048, 7.608, 13.892], [9.417, 3.874, 22.758], [0.673, 9.453, 20.937], [4.163, 1.481, 20.754], [9.372, 0.336, 19.122], [2.419, 6.684, 22.7], [1.886, 2.333, 15.85], [7.669, 1.476, 20.751], [1.742, 4.521, 14.01], [4.074, 3.346, 17.28], [4.203, 0.37, 17.078], [4.839, 8.453, 15.412], [4.205, 6.41, 18.375], [0.631, 8.587, 13.247], [4.158, 6.729, 20.736], [8.958, 9.667, 17.124], [0.672, 7.976, 22.321], [5.923, 9.122, 22.748], [2.421, 0.072, 21.234], [7.671, 9.449, 20.93], [7.66, 3.591, 17.64], [5.929, 5.442, 19.07], [4.169, 9.453, 20.937], [10.428, 1.888, 15.819], [0.67, 2.729, 22.341], [3.896, 1.816, 18.522], [9.422, 6.679, 22.689], [0.733, 1.221, 18.722], [9.42, 5.31, 21.221], [2.42, 5.316, 21.225], [5.477, 9.282, 17.14], [5.837, 2.091, 18.878], [5.924, 3.876, 22.759], [10.262, 2.765, 17.879], [8.87, 7.927, 18.196], [5.919, 6.682, 22.687], [0.672, 1.481, 20.754], [7.67, 2.727, 22.337], [2.478, 5.563, 19.081], [6.965, 10.248, 18.211], [9.419, 9.119, 22.746], [3.926, 8.319, 18.142], [5.821, 6.72, 15.349], [9.422, 0.066, 21.23], [1.33, 5.054, 16.629], [7.669, 6.722, 20.733], [2.971, 4.034, 15.716], [10.097, 8.421, 11.592], [6.228, 7.324, 17.409], [5.783, 3.78, 17.993], [10.39, 7.416, 19.195], [2.327, 8.874, 12.487], [10.453, 6.081, 14.721], [7.858, 6.79, 11.977], [2.572, 2.72, 12.178], [2.675, 9.632, 17.678], [3.91, 0.725, 14.581], [5.643, 5.319, 13.931], [0.081, 0.535, 14.402], [6.821, 3.34, 15.158]]}, "structure_after_r2SCAN": {"cell_angstrom": [10.5, 10.5, 28.0], "elements": "O O Si Si Si Si O Si O O O Si O O O O O O O O Si Si Si Si O O O O O O O Si O O O O O O Si O Si O O O Si Si Si Si O O Si Si Si O O O Si O O O O O O Si Si Si O O O O O O Hf O O O Hf O Hf O O Hf Hf O Hf O O O O Hf O Hf Hf O O O O O O O O O O O O O O O O Hf O O Hf Hf O Hf O O O O Hf Hf Hf O Hf Hf Hf Hf O O O O O O Hf O O O O Hf Hf O O Hf Li O Li Li Li Sr Li O Li Sr O O O", "tags": "0100001111100111010100100100001000100110110110111110111110110001001100001121112222212221222111221122212121111112122221121212122112112221121121211111111111111", "positions_angstrom": [[1.488, 1.186, 7.04], [3.406, 1.287, 10.106], [5.208, 3.607, 6.384], [2.001, 6.512, 8.605], [0.108, 1.765, 7.734], [2.524, 10.424, 6.814], [0.527, 4.231, 11.731], [8.29, 3.701, 15.907], [2.953, 5.28, 11.891], [0.916, 0.89, 11.483], [4.588, 2.876, 14.301], [10.142, 4.735, 8.034], [2.964, 9.984, 8.333], [7.397, 8.246, 10.832], [4.539, 9.394, 10.11], [8.773, 2.096, 11.097], [0.076, 7.246, 5.24], [8.169, 5.369, 16.028], [6.92, 10.474, 6.252], [6.271, 9.812, 13.47], [5.449, 0.636, 6.586], [6.545, 5.991, 6.525], [3.703, 6.355, 10.982], [3.738, 6.014, 6.249], [5.057, 3.62, 8.0], [6.681, 3.733, 9.976], [7.717, 6.801, 5.77], [5.443, 2.107, 5.907], [2.614, 6.814, 5.416], [1.752, 9.341, 5.882], [2.489, 7.024, 10.06], [5.653, 4.68, 9.063], [9.348, 0.839, 7.225], [1.266, 7.563, 7.608], [6.783, 0.118, 10.673], [9.539, 5.99, 7.214], [3.376, 6.123, 7.834], [3.261, 0.023, 12.407], [9.768, 5.028, 11.014], [9.103, 8.836, 6.355], [2.555, 1.172, 11.512], [0.128, 1.734, 9.313], [10.342, 3.314, 7.254], [9.727, 3.343, 15.265], [7.57, 3.233, 11.252], [9.23, 7.217, 6.169], [2.008, 4.108, 12.422], [6.011, 3.487, 13.829], [4.739, 5.49, 10.097], [9.394, 4.536, 9.478], [10.022, 1.12, 10.673], [4.172, 0.146, 9.211], [10.451, 9.236, 13.994], [8.396, 4.539, 11.819], [9.818, 6.577, 11.3], [8.92, 9.375, 13.378], [7.518, 8.961, 14.095], [7.96, 9.428, 8.449], [9.419, 10.093, 10.504], [10.237, 8.373, 15.395], [6.523, 4.466, 5.958], [3.907, 4.44, 5.821], [3.986, 0.092, 6.066], [7.886, 9.634, 10.057], [1.427, 7.761, 5.992], [8.323, 10.082, 7.023], [6.54, 2.822, 12.449], [4.386, 7.5, 11.887], [5.176, 6.732, 6.058], [1.083, 5.178, 8.645], [6.45, 5.825, 8.176], [5.37, 0.556, 8.206], [8.158, 1.34, 18.376], [2.479, 2.437, 18.755], [8.121, 3.806, 20.798], [4.525, 5.496, 16.312], [5.717, 9.104, 11.606], [9.998, 5.056, 18.899], [8.122, 7.587, 22.177], [1.126, 6.34, 20.595], [4.622, 3.812, 20.807], [6.372, 4.923, 21.081], [4.62, 7.59, 22.182], [7.626, 9.121, 15.733], [6.372, -0.321, 21.089], [1.122, 3.811, 20.807], [9.871, 1.041, 22.569], [8.931, 0.831, 16.543], [2.87, 1.046, 22.577], [4.621, 2.342, 22.201], [6.372, 1.043, 22.567], [1.261, 4.043, 18.339], [8.162, 5.864, 18.171], [0.821, -0.222, 16.91], [2.872, 8.738, 22.614], [2.871, 3.491, 22.62], [2.896, -0.113, 18.993], [7.321, 7.367, 13.785], [9.868, 3.486, 22.619], [1.124, 9.065, 20.797], [4.614, 1.093, 20.614], [9.805, -0.066, 18.986], [2.87, 6.296, 22.56], [2.206, 2.062, 15.765], [8.12, 1.088, 20.612], [1.973, 4.376, 14.02], [4.44, 3.014, 17.142], [4.613, 0.043, 16.98], [5.17, 8.146, 15.368], [4.624, 6.072, 18.289], [0.901, 8.412, 13.02], [4.61, 6.341, 20.596], [9.344, 9.319, 17.008], [1.123, 7.588, 22.182], [6.374, 8.734, 22.609], [2.872, -0.316, 21.094], [8.122, 9.061, 20.79], [8.054, 3.336, 17.481], [6.352, 5.065, 18.935], [4.62, 9.066, 20.797], [10.754, 1.594, 15.71], [1.121, 2.341, 22.201], [4.322, 1.491, 18.393], [9.873, 6.291, 22.549], [1.154, 0.834, 18.572], [9.872, 4.922, 21.081], [2.871, 4.928, 21.086], [5.878, 8.958, 17.076], [6.27, 1.803, 18.719], [6.375, 3.488, 22.62], [10.591, 2.394, 17.836], [9.287, 7.528, 18.006], [6.37, 6.294, 22.547], [1.123, 1.093, 20.614], [8.121, 2.339, 22.197], [2.914, 5.165, 18.963], [7.357, 9.929, 18.162], [9.87, 8.732, 22.607], [4.352, 7.984, 18.098], [6.145, 6.438, 15.242], [9.873, -0.322, 21.09], [1.629, 4.762, 16.597], [8.12, 6.335, 20.593], [3.27, 3.793, 15.64], [10.314, 8.301, 11.43], [6.613, 6.973, 17.308], [6.166, 3.443, 17.807], [10.79, 6.97, 19.027], [2.582, 8.739, 12.255], [10.667, 5.86, 14.731], [7.979, 6.738, 11.934], [2.645, 2.658, 12.154], [3.112, 9.261, 17.566], [4.14, 0.492, 14.561], [5.87, 5.086, 13.809], [0.371, 0.279, 14.28], [7.081, 3.108, 15.025]]}, "run_times": ["melt and quench of 2 cells with the learned potential PET-MAD, 64 runs (157 atoms): 3,216 to 5,076 s each on 4 vCPUs (AMD EPYC).", "r²SCAN relaxation, 128 runs (157 atoms): 80 to 782 s each on 16 vCPUs (AMD EPYC, Intel Xeon).", "HSE06 single point, 4 runs (157 atoms): 375 to 654 s each on 16 vCPUs (AMD EPYC)."]}